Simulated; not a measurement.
{"material": "amorphous Nb₄₃Ti₄₀La₁₇ oxide", "family": "optical oxide films and glasses", "design": {"base": "Nb", "second": "La", "second_percent": 17, "third": "Ti", "third_percent": 40, "fourth": null, "fourth_percent": 0}, "nominal_atomic_percent": {"La": 5.43, "Nb": 13.74, "O": 68.05, "Ti": 12.78}, "method": "One cell of this glass, which learned potentials quenched from the melt and DFT then relaxed. One cell's values scatter about the glass's. Springs kept the hot anions from pairing. So fast a quench leaves more disorder than a real glass has, and the composition may really crystallise or unmix. VASP then calculated the cells in r²SCAN+rVV10 at one k-point, without spin. A cell counts as relaxed if no force is over 0.15 eV/Å. A learned potential proposes how the ions follow a strain or a field, and directions in which it slides are pinned. That can leave one cell's modulus a fifth too high. The moduli are Voigt's averages, an upper bound. Neighbours are counted within 1.32 times the cation's usual distance to its three nearest anions, and their means are over the cations. The mean bond length averages each kind of bond's median. The formation energy is from the elements' crystals and molecules, whose runs had their own cutoff and k-meshes, with no correction. The electrons' responses are plain r²SCAN's. The spectrum is of independent electrons on a finer mesh, with the empty bands raised by HSE06's shift. Tauc's line is fitted where α is 30,000 to 200,000 per cm, and no gap is given where it ends well below the cells' lowest transitions. The index is at 633 nm, from ε∞ in a finite field, with that spectrum's dispersion.", "check_against_measurements": {"summary": "Against measurements on dense films and bulk glasses of oxides and oxynitrides, this method's mean error, and its root-mean-square error in a change, were: density 1% low and 5% (45 cases); Young's modulus 18% low and 21% (29 cases); index 1% high and 3% (34 cases); dielectric constant κ 3% low and 37% (76 cases); Tauc gap 13% low and 23% (31 cases, and 1 with no value). Over amorphous materials of all sorts, they were 1% high and 2% for 50 bond lengths, and 1% high and 13% for 53 coordination numbers. No formation energy or thermal conductivity was compared.", "properties": {"density": {"bar": "met", "least_change_taken_as_resolved": "12%"}, "Young's modulus": {"bar": "missed, with an error in a change of 21% (23% among films), against a bar of 11% and 64% for predicting no change", "least_change_taken_as_resolved": "26%"}, "refractive index": {"bar": "missed, with an error in a change of 4.1% among films, against a bar of 3.5% and 19% for predicting no change", "least_change_taken_as_resolved": "7%"}, "dielectric constant κ": {"bar": "missed, with an error in a change of 37% (45% among films), against a bar of 15% and 90% for predicting no change", "least_change_taken_as_resolved": "57%"}, "Tauc gap": {"bar": "missed, with an error in a change of 23%, against a bar of 9% and 39% for predicting no change", "least_change_taken_as_resolved": "26%"}, "mean bond length": {"bar": "missed, with an error in a change of 2.7% among films, against a bar of 2% and 22% for predicting no change", "least_change_taken_as_resolved": "4%"}, "mean coordination number": {"bar": "missed, with an error in a change of 13% (15% among films), against a bar of 10% and 69% for predicting no change", "least_change_taken_as_resolved": "17%"}}}, "atoms_in_the_cell": {"La": 6, "Nb": 14, "O": 70, "Ti": 13}, "density_g_per_cm3": 4.729, "youngs_modulus_gpa": 91.087, "mean_coordination": 6.0, "mean_bond_length_angstrom": 2.102, "formation_energy_ev_per_atom": -3.213, "bulk_modulus_gpa": 75.146, "shear_modulus_gpa": 35.088, "failures": [], "structure_from_the_learned_potential": {"cubic_cell_side_angstrom": 11.094, "positions_angstrom": {"La": [[10.618, 0.599, 7.033], [0.637, 4.332, 5.631], [8.597, 6.289, 8.615], [4.334, 8.086, 2.756], [7.33, 9.282, 5.868], [4.252, 4.482, 9.015]], "Nb": [[9.136, 6.88, 4.486], [0.869, 3.691, 2.034], [5.584, 6.294, 5.484], [6.12, 1.412, 7.83], [8.261, 3.647, 5.821], [1.239, 6.696, 8.431], [6.226, 0.216, 2.83], [0.259, 3.904, 9.919], [9.775, 10.606, 3.819], [10.734, 9.038, 10.247], [2.287, 2.283, 7.811], [1.319, 8.122, 5.109], [7.919, 10.019, 9.492], [4.075, 10.442, 5.528]], "O": [[9.968, 3.642, 2.342], [11.074, 5.575, 7.607], [7.79, 0.482, 8.316], [5.113, 10.358, 1.748], [9.454, 8.672, 3.883], [0.586, 10.196, 2.994], [0.433, 2.764, 0.314], [0.501, 8.171, 0.792], [7.761, 2.648, 3.913], [1.429, 8.722, 9.011], [6.215, 2.542, 9.518], [5.182, 5.643, 7.214], [8.783, 7.314, 6.299], [2.453, 4.119, 7.405], [5.445, 9.815, 4.32], [2.726, 3.472, 1.344], [6.727, 2.379, 6.468], [11.067, 6.753, 4.743], [10.64, 7.293, 9.416], [9.659, 4.57, 10.033], [3.025, 6.182, 1.367], [3.201, 10.044, 7.149], [7.944, 6.219, 0.121], [9.768, 2.701, 6.21], [9.321, 4.933, 4.934], [1.587, 0.464, 8.428], [5.894, 6.489, 9.49], [3.095, 8.986, 4.8], [9.609, 0.874, 2.445], [5.384, 8.052, 6.581], [5.625, 10.946, 6.77], [6.408, 4.571, 4.987], [7.401, 8.644, 8.445], [6.993, 7.234, 4.495], [4.017, 4.01, 3.729], [1.573, 5.317, 9.755], [5.486, 6.066, 2.07], [1.263, 5.196, 3.092], [4.36, 9.022, 9.279], [1.4, 2.056, 6.234], [6.359, 10.558, 10.392], [5.359, 1.349, 4.091], [0.276, 2.734, 8.5], [8.952, 9.198, 10.94], [0.063, 5.38, 0.913], [1.152, 2.623, 3.539], [0.368, 9.444, 5.807], [5.554, 8.124, 0.493], [7.073, 1.34, 1.505], [1.83, 7.095, 6.586], [11.063, 0.699, 4.656], [3.084, 9.145, 0.961], [4.206, 1.943, 7.725], [7.996, 3.565, 0.841], [2.655, 2.7, 9.834], [3.425, 0.008, 10.351], [2.935, 0.548, 4.645], [9.907, 10.089, 8.819], [4.688, 1.857, 0.577], [4.098, 6.498, 4.539], [5.276, 4.529, 0.09], [8.986, 10.864, 5.524], [1.761, 7.848, 3.085], [0.673, 10.496, 10.937], [3.276, 6.717, 8.643], [5.786, 3.475, 2.202], [2.148, 0.655, 1.759], [7.747, 10.438, 3.337], [8.962, 6.133, 2.577], [7.951, 4.554, 7.367]], "Ti": [[6.277, 2.854, 0.292], [2.622, 10.132, 8.865], [1.36, 6.65, 1.782], [1.473, 9.829, 1.35], [4.75, 9.74, 10.984], [4.875, 7.484, 8.293], [6.154, 6.388, 0.315], [9.223, 5.152, 1.131], [1.481, 0.786, 3.592], [2.991, 1.681, 0.264], [4.21, 4.644, 2.003], [8.589, 2.376, 2.325], [5.642, 3.19, 3.952]]}}, "structure_relaxed_by_dft": {"cubic_cell_side_angstrom": 11.082, "positions_angstrom": {"La": [[10.593, 0.596, 7.042], [0.632, 4.332, 5.628], [8.555, 6.275, 8.626], [4.355, 8.087, 2.747], [7.336, 9.263, 5.854], [4.266, 4.479, 9.012]], "Nb": [[9.123, 6.856, 4.464], [0.869, 3.712, 2.008], [5.593, 6.296, 5.471], [6.135, 1.399, 7.837], [8.249, 3.618, 5.808], [1.266, 6.677, 8.448], [6.228, 0.225, 2.828], [0.249, 3.945, 9.844], [9.759, 10.594, 3.807], [10.718, 9.019, 10.234], [2.3, 2.256, 7.789], [1.358, 8.107, 5.114], [7.913, 10.017, 9.479], [4.092, 10.468, 5.505]], "O": [[9.963, 3.638, 2.314], [11.072, 5.471, 7.724], [7.829, 0.501, 8.296], [5.147, 10.347, 1.72], [9.43, 8.67, 3.896], [0.567, 10.198, 2.972], [0.457, 2.821, 0.271], [0.496, 8.188, 0.803], [7.752, 2.602, 3.914], [1.435, 8.692, 8.997], [6.227, 2.547, 9.52], [5.22, 5.64, 7.215], [8.712, 7.247, 6.294], [2.442, 4.105, 7.421], [5.45, 9.812, 4.297], [2.735, 3.469, 1.344], [6.699, 2.383, 6.457], [11.037, 6.764, 4.739], [10.629, 7.271, 9.422], [9.622, 4.563, 10.07], [3.03, 6.187, 1.379], [3.223, 10.062, 7.134], [7.934, 6.242, 0.14], [9.761, 2.676, 6.193], [9.313, 4.912, 4.921], [1.571, 0.46, 8.408], [5.9, 6.457, 9.489], [3.123, 8.981, 4.825], [9.602, 0.873, 2.424], [5.37, 8.043, 6.567], [5.648, 10.935, 6.766], [6.411, 4.562, 4.972], [7.362, 8.635, 8.447], [6.964, 7.247, 4.456], [3.986, 4.008, 3.748], [1.62, 5.326, 9.799], [5.485, 6.054, 2.081], [1.258, 5.206, 3.099], [4.339, 9.001, 9.274], [1.4, 2.064, 6.215], [6.315, 10.592, 10.306], [5.33, 1.327, 4.11], [0.267, 2.708, 8.489], [8.929, 9.215, 10.933], [0.06, 5.405, 0.93], [1.121, 2.642, 3.526], [0.41, 9.428, 5.814], [5.547, 8.117, 0.466], [7.077, 1.34, 1.486], [1.801, 7.018, 6.584], [11.045, 0.701, 4.657], [3.087, 9.154, 0.964], [4.218, 1.924, 7.704], [7.952, 3.594, 0.878], [2.666, 2.692, 9.804], [3.413, 0.013, 10.322], [2.907, 0.545, 4.624], [9.891, 10.032, 8.782], [4.676, 1.847, 0.579], [4.091, 6.493, 4.546], [5.265, 4.517, 0.114], [8.974, 10.843, 5.521], [1.767, 7.863, 3.101], [0.694, 10.483, 10.882], [3.292, 6.712, 8.619], [5.753, 3.444, 2.239], [2.114, 0.679, 1.732], [7.749, 10.435, 3.321], [8.946, 6.125, 2.588], [7.961, 4.529, 7.356]], "Ti": [[6.258, 2.833, 0.303], [2.624, 10.117, 8.843], [1.364, 6.664, 1.794], [1.472, 9.843, 1.331], [4.742, 9.749, 10.958], [4.901, 7.472, 8.285], [6.144, 6.382, 0.334], [9.204, 5.147, 1.122], [1.449, 0.808, 3.581], [2.967, 1.692, 0.249], [4.206, 4.622, 2.01], [8.58, 2.38, 2.325], [5.596, 3.176, 3.992]]}}, "run_times": ["melt and quench on the learned potential PET-MAD-S 1.6 (with VASP's single points, to correct its pressure), 6 runs (97 to 104 atoms): 6,178 to 9,498 s each on 4 vCPUs (AMD EPYC).", "r²SCAN+rVV10 relaxation in VASP, 6 runs (97 to 104 atoms): 506 to 2,492 s each on 16 vCPUs (AMD EPYC, Intel Xeon).", "r²SCAN response to a field in VASP, 4 runs (97 to 103 atoms): 3,364 to 4,449 s each on 16 vCPUs (AMD EPYC, Intel Xeon).", "r²SCAN response to a field in VASP (again, by damped steps, as the Born charges had missed their sum rule) (103 atoms): 4,539 s on 16 vCPUs (AMD EPYC).", "r²SCAN+rVV10 force constants in VASP, 4 runs (97 to 103 atoms): 1,006 to 1,416 s each on 16 vCPUs (AMD EPYC).", "r²SCAN+rVV10 elastic constants in VASP, 5 runs (97 to 103 atoms): 1,824 to 2,869 s each on 16 vCPUs (AMD EPYC, Intel Xeon).", "HSE06 levels in VASP, 4 runs (97 to 103 atoms): 275 to 580 s each on 16 vCPUs (AMD EPYC, Intel Xeon).", "r²SCAN optical spectrum in VASP, 4 runs (97 to 103 atoms): 983 to 1,464 s each on 16 vCPUs (AMD EPYC).", "r²SCAN+rVV10 elastic constants in VASP, with no result: 4,559 s on 16 vCPUs (AMD EPYC)."]}